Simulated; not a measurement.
{"formula": "Sc2MnFe5B2", "space_group": "P4/mbm", "property": "relaxed structure and formation energy", "method": {"name": "r²SCAN", "program": "dft", "known_error": "On magnetic metals in our tests, it missed measured formation enthalpies by 0.08 eV per atom and volumes by 2% on average. Its competing phases and elements may have used any of our builds. Put on one zero, their energies agreed within 0.13 meV per atom in nine of ten, but about one magnetic run in fifty ended in another state."}, "notes": ["A learned potential took the relaxation's first steps, and DFT finished it. No distortion of lower symmetry was looked for, except any that an order of spins or orbitals brings, so the crystal may be unstable against one.", "The hull is built from a list of measured and predicted phases of these elements, in the same method. Most of those were relaxed by a learned potential and then loosely by DFT, which in a few left the potential's cell as it was.", "In our tests the cohesive energies of 22 transition metals missed by 0.4 eV per atom on average, and a compound carries its elements' errors in proportion.", "The states at the Fermi level are averaged over about 0.1 eV.", "A label such as Fe1 counts that element's sites, in the structure's order.", "Our list of phases has no other structure of this formula, so none was compared.", "r²SCAN puts the magnetic metals Cr, Fe and Co too low in energy beside many of their compounds, so one that has been made can seem unstable, most of all where that element is among its competing phases. In our tests, the formation energies of CoSb, Co₂P, Zr₂Co, HfCo₂, FeGe, FeSi and Cr₃Si lay about 0.1 to 0.2 eV per atom above measured ones, but those of Pt's alloys with Cr or Fe (CrPt₃, FePt, FePt₃ and Fe₃Pt) lay about as far below.", "r²SCAN can give a metal moments that are too large, or that the real one lacks, and can choose the wrong order."], "structure": {"cell": {"a": 8.765, "c": 3.115}, "sites": [["Sc", "4g", 0.1716, 0.6716, 0], ["Mn", "2a", 0, 0, 0], ["Fe", "2c", 0, 0.5, 0.5], ["Fe", "8j", 0.0682, 0.2176, 0.5], ["B", "4g", 0.377, 0.877, 0]], "relaxed_in": "r²SCAN", "before_relaxation": {"source": "a calculated one from the Alexandria database", "space_group": "P4/mbm", "cell": {"a": 8.784, "c": 2.854}, "sites": [["Sc", "4g", 0.1751, 0.6751, 0], ["Mn", "2a", 0, 0, 0], ["Fe", "2c", 0, 0.5, 0.5], ["Fe", "8j", 0.0679, 0.2144, 0.5], ["B", "4g", 0.3788, 0.8788, 0]]}}, "values": {"formation_energy_eV_per_atom": -0.156, "energy_above_hull_meV_per_atom": 165, "cohesive_energy_eV_per_atom": 4.86, "band_gap_eV": 0.0, "states_at_fermi_level_per_eV_per_atom": 0.42, "unenhanced_sommerfeld_coefficient_mJ_per_K2_per_mol_of_atoms": 0.99, "density_g_per_cm3": 6.18, "volume_Å3_per_atom": 11.97, "magnetic_order": "ferromagnetic", "kind_of_order_is_decided_in_this_method": true, "net_moment_μB_per_formula_unit": 11.93, "dimensions_of_bonding": 3, "is_polar": false, "nearest_neighbours_Å": {"Fe–B": 2.15, "Mn–Fe": 2.53, "Sc–B": 2.55}, "neighbours": {"Sc": "3 B (1 at 2.55 and 2 at 2.62 Å), 10 Fe (2 at 2.64 and 8 at 2.79 Å), 2 Sc at 3.12 Å and 2 Mn at 3.25 Å", "Mn": "8 Fe at 2.53 Å, 2 Mn at 3.12 Å and 4 Sc at 3.25 Å", "Fe1": "4 B at 2.18 Å, 4 Fe at 2.55 Å and 4 Sc at 2.64 Å", "Fe2": "2 B at 2.15 Å (93° apart), 2 Mn at 2.53 Å, 4 Fe (1 at 2.55, 1 at 2.66 and 2 at 2.83 Å) and 4 Sc at 2.79 Å", "B": "6 Fe (4 at 2.15 and 2 at 2.18 Å) and 3 Sc (1 at 2.55 and 2 at 2.62 Å)"}, "lowest_mixture_of_other_formulas": [{"formula": "Sc6Fe23", "space_group": "Fm-3m", "share_of_atoms": 0.483, "formation_energy_eV_per_atom": -0.105, "structure_is_by_analogy": true}, {"formula": "ScB2", "space_group": "P6/mmm", "share_of_atoms": 0.3, "formation_energy_eV_per_atom": -0.903, "structure_is_from": "the Materials Project"}, {"formula": "Fe", "share_of_atoms": 0.117}, {"formula": "Mn", "share_of_atoms": 0.1}], "energy_above_that_mixture_meV_per_atom": 165}, "notes_on_the_results": {"notes": ["The formation energy is relative to hcp Sc (ferromagnetic in r²SCAN, unlike the real metal; the moments lower that metal by about 40 meV per Sc atom), antiferromagnetic δ-Mn (lower in r²SCAN than its usual form), ferromagnetic bcc Fe and α-rhombohedral B."]}, "run_times": {"relaxation_and_ground_state": ["The learned potential PET-OMat, first guess at the structure, which DFT may not use (20 atoms): 8 s on 4 vCPUs (AMD EPYC).", "r²SCAN single point, 3 runs (20 atoms, spin-polarised): from 94 s (126 k-points, light settings) to 14 min (40 k-points) on 4 vCPUs (Intel Xeon), summing to 17 min.", "r²SCAN single point, 3 runs (40 atoms, 72 k-points, spin-polarised, light settings): 5.8 to 7.8 min each on 32 vCPUs (Intel Xeon), summing to 20 min.", "r²SCAN single point, 3 runs (spin-polarised, light settings): from 28 s to 3.5 min (both of those: 20 atoms, 144 k-points) on 16 vCPUs (Intel Xeon), summing to 6.7 min.", "r²SCAN relaxation, 6 runs (spin-polarised): from 26 s (20 atoms, 144 k-points, 5 steps) to 4.9 min (40 atoms, 72 k-points, 8 steps) on 16 vCPUs, summing to 8.4 min.", "r²SCAN single point, 12 runs (20 atoms, spin-polarised, light settings): from 37 s to 71 s (both of those: 112 k-points) on 4 vCPUs (Intel Xeon), summing to 11 min.", "r²SCAN single point, 13 runs (spin-polarised): from 10 s (20 atoms, 126 k-points, light settings) to 1.9 min (40 atoms, 72 k-points, light settings) on 16 vCPUs, summing to 8.7 min.", "r²SCAN single point, with its SCF unconverged (20 atoms, 144 k-points, spin-polarised, light settings): 6.4 min on 4 vCPUs (Intel Xeon).", "r²SCAN single point with band energies (20 atoms, 352 k-points, bands at 118 k-points, spin-polarised): 71 s on 16 vCPUs (Intel Xeon).", "Together these used 20 vCPU-hours."]}}